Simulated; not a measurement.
{"formula": "K2Hg3Sn2S8", "space_group": "Aea2", "property": "relaxed structure and ground state", "method": {"name": "RPBE", "program": "dft", "in_general": "The crystal is relaxed with density functional theory in a plane-wave PAW code, using RPBE, a GGA functional, with spin. DFT starts from a learned potential's guess (PET-MAD or PET-OMat) where that lies near the starting structure, and from the starting structure too where the guess goes far. A few collinear magnetic orders are tried wherever a moment survives, and the relaxation keeps the starting symmetry unless such an order lowers it. All this is at 0 K, for perfectly ordered crystals, without zero-point energy, spin–orbit coupling, a Hubbard U or long-range dispersion forces."}, "structure": {"cell": {"a": 20.642, "b": 10.292, "c": 9.427}, "sites": [["K", "8b", 0.1218, 0.1962, 0], ["Hg", "4a", 0, 0, 0.3937], ["Hg", "8b", 0.248, 0.4534, 0.1943], ["Sn", "8b", 0.1396, 0.2064, 0.5156], ["S", "8b", 0.0342, 0.2197, 0.3881], ["S", "8b", 0.1337, 0.0096, 0.6644], ["S", "8b", 0.1369, 0.4033, 0.6648], ["S", "8b", 0.2296, 0.206, 0.3582]], "relaxed_in": "RPBE", "starting_structure": "a measured one from the Crystallography Open Database", "before_relaxation": {"space_group": "Aea2", "cell": {"a": 19.563, "b": 9.853, "c": 8.467}, "sites": [["K", "8b", 0.1163, 0.2066, 0], ["Hg", "4a", 0, 0, 0.3543], ["Hg", "8b", 0.2452, 0.4607, 0.1953], ["Sn", "8b", 0.1332, 0.215, 0.5071], ["S", "8b", 0.0308, 0.2302, 0.3483], ["S", "8b", 0.125, 0.0108, 0.6609], ["S", "8b", 0.1328, 0.4167, 0.665], ["S", "8b", 0.233, 0.2126, 0.3537]]}}, "values": {"volume_Å3_per_atom": 33.38, "density_g_per_cm3": 3.89, "formation_energy_eV_per_atom": -0.473, "band_gap_eV": 1.68, "least_direct_gap_eV": 1.85, "magnetic_order": "none"}, "measured": ["Measured at an unlisted temperature: a = 19.563 Å, b = 9.853 Å and c = 8.467 Å (Liao et al., Journal of the American Chemical Society, 2003; COD 4114010). The relaxed volume is 22.7% larger. In the measured cell, the relaxed fractional coordinates put every atom within 0.29 Å of its measured place. One Sn atom's 4 nearest S in the measured crystal lie at a mean of 2.39 Å, and in the relaxed one the same atoms lie at a mean of 2.45 Å. Either the calculation or the measurement may be at fault, since published coordinates are often much less sure than the cell."], "notes_on_the_results": {"notes": ["Relaxed K₂Hg₃Sn₂S₈: space group Aea2, 30 atoms in the primitive cell, 33.38 Å³ per atom, 3.89 g/cm³", "Neighbours: K has 6 S at 3.35 to 3.82 Å [2 more S at 4.05 to 4.09 Å]. Hg1 has 2 S at 2.37 Å (177° apart). Hg2 has 4 S (2 at 2.44 to 2.45 and 2 at 3.00 to 3.06 Å, the nearest two 167° apart) [HgS₄, with angles of 90 to 167°]. Sn has 4 S (1 at 2.38, 2 at 2.47 and 1 at 2.49 Å) [SnS₄ tetrahedron, angles 102 to 113°]. S1 has 1 Hg at 2.37 Å, 1 Sn at 2.49 Å (Hg–S–Sn 101°) and 1 K at 3.50 Å. S2 has 1 Hg at 2.44 Å, 1 Sn at 2.47 Å (Hg–S–Sn 102°) and 2 K at 3.59 and 3.71 Å. S3 has 1 Hg at 2.45 Å, 1 Sn at 2.47 Å (Hg–S–Sn 102°) and 2 K at 3.41 and 3.82 Å. S4 has 1 Sn at 2.38 Å, 2 Hg at 3.00 and 3.06 Å and 1 K at 3.35 Å. The shortest Hg–Sn distance is 3.76 Å.", "Formation energy: −0.473 eV per atom, from bcc K (space group Im-3m), fcc Hg (space group Fm-3m, not its usual form), grey Sn (space group Fd-3m) and orthorhombic S₈ (space group Fddd).", "Magnetism: no moments survive from a start with parallel spins.", "Band gap (RPBE): 1.68 eV, indirect, from the zone-boundary point k = (0, 1, 0) to Γ. The least direct gap is 1.85 eV, at Γ. Here k is in the reciprocal axes of the conventional cell."]}, "run_times": {"this_calculation": ["RPBE single point (30 atoms, 16 k-points, spin-polarised): 94 s on 4 vCPUs (AMD EPYC).", "RPBE relaxation, 3 runs (30 atoms): from 22 s (48 k-points, 2 steps) to 56 s (16 k-points, 8 steps) on 16 vCPUs (AMD EPYC), summing to 1.7 min.", "RPBE single point with band energies, 3 runs (30 atoms, 16 k-points): from 14 s (bands at 11 k-points) to 40 s (bands at 16 k-points) on 16 vCPUs (AMD EPYC), summing to 92 s.", "Together these used 58 vCPU-minutes."]}}